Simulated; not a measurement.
{"formula": "Fe4Pt5Cu", "space_group": "P4/mmm", "property": "relaxed structure and formation energy", "method": {"name": "r²SCAN", "program": "our DFT code", "known_error": "On magnetic metals in our tests, it missed measured formation enthalpies by 0.08 eV per atom and volumes by 2% on average. Its competing phases and elements may have used any of our builds. Put on one zero, their energies agreed within 0.13 meV per atom in nine of ten, but about one magnetic run in fifty ended in another state."}, "notes": ["A learned potential took the relaxation's first steps, and DFT finished it. No distortion of lower symmetry was looked for, except any that an order of spins or orbitals brings, so the crystal may be unstable against one.", "The values with spin–orbit coupling rest on a further run, with no atom moved and the spins started along c. All the others leave it out. In our tests on six compounds, our DFT code and VASP differed by 0.01 eV per atom on average in the coupling's effect on the formation energy.", "The hull is built from a list of measured and predicted phases of these elements, in the same method. Most of those were relaxed by a learned potential and then loosely by DFT, which in a few left the potential's cell as it was.", "In our tests the cohesive energies of 22 transition metals missed by 0.4 eV per atom on average, and a compound carries its elements' errors in proportion.", "The states at the Fermi level are averaged over about 0.1 eV.", "A label such as Fe1 counts that element's sites, in the structure's order.", "The formation energy is relative to ferromagnetic bcc Fe, fcc Pt and fcc Cu.", "Our list of phases has no other structure of this formula, so none was compared.", "r²SCAN puts the magnetic metals Cr, Fe and Co too low in energy beside many of their compounds, so one that has been made can seem unstable, most of all where that element is among its competing phases. In our tests, the formation energies of CoSb, Co₂P, Zr₂Co, HfCo₂, FeGe, FeSi and Cr₃Si lay about 0.1 to 0.2 eV per atom above measured ones, but those of Pt's alloys with Cr or Fe (CrPt₃, FePt, FePt₃ and Fe₃Pt) lay about as far below.", "r²SCAN can give a metal moments that are too large, or that the real one lacks, and can choose the wrong order."], "structure": {"cell": {"a": 2.741, "c": 18.391}, "sites": [["Fe", "2g", 0, 0, 0.1009], ["Fe", "2g", 0, 0, 0.3029], ["Pt", "1c", 0.5, 0.5, 0], ["Pt", "2h", 0.5, 0.5, 0.2017], ["Pt", "2h", 0.5, 0.5, 0.4012], ["Cu", "1b", 0, 0, 0.5]], "relaxed_in": "r²SCAN", "before_relaxation": {"source": "a calculated one from the Alexandria database", "space_group": "P4/mmm", "cell": {"a": 2.741, "c": 18.675}, "sites": [["Fe", "2g", 0, 0, 0.1007], ["Fe", "2g", 0, 0, 0.302], ["Pt", "1c", 0.5, 0.5, 0], ["Pt", "2h", 0.5, 0.5, 0.2011], ["Pt", "2h", 0.5, 0.5, 0.3998], ["Cu", "1b", 0, 0, 0.5]]}}, "values": {"formation_energy_eV_per_atom": -0.317, "energy_above_hull_meV_per_atom": 18, "cohesive_energy_eV_per_atom": 5.41, "band_gap_eV": 0.0, "states_at_fermi_level_per_eV_per_atom": 0.59, "unenhanced_sommerfeld_coefficient_mJ_per_K2_per_mol_of_atoms": 1.39, "density_g_per_cm3": 15.17, "volume_Å3_per_atom": 13.82, "magnetic_order": "ferromagnetic", "kind_of_order_is_decided_in_this_method": true, "net_moment_μB_per_formula_unit": 14.49, "formation_energy_with_spin_orbit_eV_per_atom": -0.302, "band_gap_with_spin_orbit_eV": 0.0, "states_at_fermi_level_with_spin_orbit_per_eV_per_atom": 0.59, "dimensions_of_bonding": 3, "is_polar": false, "nearest_neighbours_Å": {"Fe–Pt": 2.65, "Pt–Cu": 2.66}, "neighbours": {"Fe1": "8 Pt at 2.68 Å and 4 Fe at 2.74 Å [cuboctahedron]", "Fe2": "8 Pt (4 at 2.65 and 4 at 2.69 Å) and 4 Fe at 2.74 Å [cuboctahedron]", "Pt1": "8 Fe at 2.68 Å and 4 Pt at 2.74 Å [cuboctahedron]", "Pt2": "8 Fe (4 at 2.68 and 4 at 2.69 Å) and 4 Pt at 2.74 Å [cuboctahedron]", "Pt3": "4 Fe at 2.65 Å, 4 Cu at 2.66 Å and 4 Pt at 2.74 Å [cuboctahedron]", "Cu": "8 Pt at 2.66 Å and 4 Cu at 2.74 Å [cuboctahedron]"}, "shortest_distances_of_other_pairs_Å": {"Fe–Cu": 3.62}, "lowest_mixture_of_other_formulas": [{"formula": "FePt", "space_group": "P4/mmm", "share_of_atoms": 0.6, "formation_energy_eV_per_atom": -0.341, "structure_is_from": "the Materials Project"}, {"formula": "FePt2Cu", "space_group": "I4/mmm", "share_of_atoms": 0.4, "formation_energy_eV_per_atom": -0.327, "structure_is_from": "OQMD"}], "energy_above_that_mixture_meV_per_atom": 18}, "notes_on_the_results": {"notes": ["The relaxed crystal is itself among the listed phases, one from Alexandria."]}, "run_times": {"relaxation_and_ground_state": ["The learned potential PET-OMat, first guess at the structure, which DFT may not use (10 atoms): 8 s on 4 vCPUs (AMD EPYC).", "Our DFT code, r²SCAN single point, 11 runs (10 atoms): from 13 s (72 k-points, spin-polarised) to 39 s (392 k-points, spin-polarised, light settings) on 4 vCPUs (AMD EPYC), summing to 5.2 min.", "Our DFT code, r²SCAN single point, 23 runs (spin-polarised): from 10 s (20 atoms, 200 k-points, light settings) to 64 s (40 atoms, 128 k-points, light settings) on 16 vCPUs (AMD EPYC), summing to 8.5 min.", "Our DFT code, r²SCAN relaxation, 3 runs (spin-polarised, 5 steps): from 16 s (10 atoms, 288 k-points) to 36 s (10 atoms, 676 k-points) on 16 vCPUs (AMD EPYC), summing to 81 s.", "Our DFT code, r²SCAN single point, 2 runs (20 atoms, spin-polarised, light settings): 33 s (196 k-points) and 37 s (200 k-points) on 16 vCPUs (AMD EPYC).", "Our DFT code, r²SCAN relaxation (20 atoms, 169 k-points, spin-polarised, 8 steps): 3.5 min on 16 vCPUs (AMD EPYC).", "Our DFT code, r²SCAN single point with band energies (10 atoms, 676 k-points, bands at 198 k-points, spin-polarised): 28 s on 16 vCPUs (AMD EPYC).", "Our DFT code, r²SCAN single point with density of states (10 atoms, 162 k-points, 1,296-point k-mesh for the density of states, spin-polarised): 17 s on 16 vCPUs (AMD EPYC).", "Our DFT code, r²SCAN+SOC single point with density of states (10 atoms, 162 k-points, 1,296-point k-mesh for the density of states): 40 s on 16 vCPUs (AMD EPYC).", "Together these used 4.6 vCPU-hours."]}}